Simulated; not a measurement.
{"material": "amorphous Ga₀.₇Ta₀.₃O₁.₈ on InP", "family": "amorphous insulators on silicon, germanium and other cubic channels", "design": {"channel": "InP", "host": "Ga", "guest": "Ta", "share": 0.3, "nitrogen": 0}, "what": "one cell of amorphous Ga₀.₇Ta₀.₃O₁.₈", "formula": "Ga28Ta12O72", "method": "Quenched from the melt with the learned potential PET-MAD, which also gave the vibrations, and relaxed with its cell in r²SCAN (our DFT code). The gap with vibrations is from one snapshot, so its difference from the gap at rest is noisy. A gap is at Γ. It passes over one filled level for every 20 anions, and up to as many empty ones that are spread over fewer than ten atoms. The optical permittivity is from r²SCAN in VASP.", "check_against_measurements": {"summary": "This method failed its check, against internal photoemission from one group on 12 channels and photoemission from seven groups on silicon. Between channels, a change in the insulator's conduction edge over the channel's valence edge was 0.68 eV off (root mean square), where 0.5 was allowed and predicting no change gives 0.70. A change of insulator was 0.69 eV off for electrons, against 0.64, and 0.87 for holes, against 0.92. Without silica, both were about twice as far off as predicting no change. Against internal photoemission, the conduction edges of insulators other than silica lay 0.5 eV too low on silicon, on average, and 0.5 eV too high on germanium. Barriers for holes were 0.7 eV too high on average, and Al₂O₃'s and HfO₂'s on silicon 0.9 to 2.3 eV too high. Nine of the alloy channels weren't compared, SiGe among them. The channel's gap, which the barrier for electrons subtracts, is unchecked, as are the density, the permittivity and the bonds.", "properties": {}}, "caveats": ["By our own rule, a cell is partly crystallised if its cations' strongest Bragg peak is over half a perfect crystal's. Glassy ones have 0.15 to 0.4 of it, and some lie between.", "The hybrid's gaps of these glasses can miss those of real films by about 2 eV either way. Silica's is 9.9 eV against a measured 8.9 (Afanas'ev and Stesmans, 2000)."], "quench_ps": 14.1, "partly_crystallised": false, "density_g_cm3": 5.369, "optical_permittivity_zz": 3.207, "gap_ev": {"r2scan": 3.437, "hse06": 4.56, "dielectric_dependent_pbe0": 5.924, "dielectric_dependent_pbe0_with_vibrations": 5.484}, "cations": {"Ga": {"anions_around": 4.25, "median_bond_angstrom": 1.875}, "Ta": {"anions_around": 5.417, "median_bond_angstrom": 1.936}}, "largest_force_left_ev_angstrom": 0.056, "structure_from_learned_potential": {"lattice_angstrom": [[11.75, 0.0, 0.0], [0.0, 11.75, 0.0], [0.0, 0.0, 11.75]], "sites_fractional": [["O", 0.4716, 0.5705, 0.1691], ["Ga", 0.3693, 0.3285, 0.908], ["Ga", 0.3198, 0.5671, 0.5309], ["Ga", 0.133, 0.2552, 0.3757], ["Ga", 0.2692, 0.1896, 0.201], ["O", 0.7706, 0.1846, 0.6048], ["O", 0.4154, 0.0063, 0.3393], ["O", 0.6046, 0.8275, 0.6916], ["Ga", 0.7437, 0.5201, 0.8094], ["O", 0.9922, 0.498, 0.6745], ["O", 0.7111, 0.6993, 0.2587], ["Ta", 0.2483, 0.8995, 0.7845], ["Ga", 0.4983, 0.7189, 0.5414], ["O", 0.2936, 0.2144, 0.3594], ["O", 0.4629, 0.3889, 0.0169], ["O", 0.7078, 0.8955, 0.4794], ["O", 0.5181, 0.0707, 0.5153], ["O", 0.1201, 0.1358, 0.9971], ["O", 0.6995, 0.4631, 0.3588], ["Ga", 0.1388, 0.0673, 0.61], ["Ta", 0.6564, 0.2329, 0.7115], ["Ta", 0.9713, 0.8893, 0.7146], ["Ga", 0.2475, 0.1323, 0.8939], ["Ga", 0.4002, 0.3385, 0.6261], ["O", 0.9032, 0.3027, 0.4204], ["O", 0.77, 0.3865, 0.7271], ["Ta", 0.6244, 0.7947, 0.1531], ["O", 0.171, 0.5404, 0.8406], ["O", 0.8975, 0.8184, 0.5619], ["Ga", 0.2541, 0.6286, 0.9414], ["O", 0.2176, 0.2953, 0.9041], ["Ga", 0.3936, 0.4244, 0.1865], ["O", 0.8943, 0.0567, 0.4247], ["O", 0.5069, 0.9243, 0.0917], ["O", 0.7477, 0.2875, 0.2336], ["O", 0.3938, 0.9216, 0.7387], ["Ta", 0.7447, 0.7773, 0.6402], ["O", 0.0253, 0.9547, 0.1185], ["Ta", 0.0618, 0.3036, 0.9879], ["O", 0.1433, 0.8851, 0.6637], ["Ga", 0.8428, 0.3918, 0.3111], ["O", 0.3242, 0.418, 0.5228], ["Ga", 0.8631, 0.9099, 0.4393], ["Ga", 0.7959, 0.585, 0.0651], ["O", 0.3943, 0.404, 0.7729], ["O", 0.2328, 0.7564, 0.852], ["O", 0.7646, 0.6433, 0.7137], ["O", 0.4801, 0.8696, 0.5242], ["Ga", 0.7199, 0.1374, 0.2003], ["Ga", 0.6265, 0.3932, 0.2393], ["O", 0.3194, 0.789, 0.2088], ["O", 0.12, 0.1522, 0.2483], ["O", 0.4023, 0.1659, 0.9293], ["O", 0.9836, 0.0319, 0.6305], ["O", 0.0048, 0.7299, 0.7476], ["Ga", 0.0956, 0.9779, 0.9848], ["O", 0.4915, 0.3297, 0.2552], ["O", 0.0959, 0.3889, 0.3109], ["O", 0.736, 0.8896, 0.11], ["O", 0.9705, 0.3347, 0.8715], ["O", 0.6421, 0.2697, 0.8685], ["O", 0.658, 0.446, 0.087], ["O", 0.8886, 0.717, 0.1155], ["O", 0.0203, 0.9347, 0.86], ["O", 0.5917, 0.0878, 0.7279], ["O", 0.2643, 0.3375, 0.1462], ["O", 0.8668, 0.5156, 0.2053], ["Ga", 0.5336, 0.5536, 0.0154], ["Ga", 0.4614, 0.5504, 0.7825], ["Ga", 0.9244, 0.3699, 0.7274], ["O", 0.8141, 0.8808, 0.7496], ["O", 0.8667, 0.6194, 0.4118], ["O", 0.8516, 0.0552, 0.1896], ["O", 0.9544, 0.2407, 0.0885], ["O", 0.2943, 0.5163, 0.2845], ["O", 0.8366, 0.5339, 0.9305], ["Ga", 0.6105, 0.3123, 0.0093], ["Ta", 0.5723, 0.9556, 0.4042], ["Ga", 0.7097, 0.6144, 0.3937], ["Ta", 0.096, 0.6048, 0.7165], ["O", 0.4335, 0.6181, 0.646], ["O", 0.247, 0.9677, 0.9397], ["O", 0.2297, 0.5894, 0.0869], ["O", 0.069, 0.4391, 0.0708], ["O", 0.9823, 0.2519, 0.6554], ["O", 0.2059, 0.0742, 0.7543], ["O", 0.3472, 0.0714, 0.1379], ["O", 0.6481, 0.6775, 0.5178], ["O", 0.5422, 0.8327, 0.2929], ["O", 0.5953, 0.525, 0.8595], ["Ga", 0.4785, 0.0795, 0.0447], ["Ga", 0.5241, 0.9624, 0.662], ["Ga", 0.3884, 0.9238, 0.2075], ["Ta", 0.9225, 0.6656, 0.2713], ["O", 0.4033, 0.6549, 0.4267], ["O", 0.6437, 0.6729, 0.0445], ["O", 0.3459, 0.1968, 0.5988], ["O", 0.1914, 0.6278, 0.5923], ["O", 0.09, 0.1736, 0.496], ["O", 0.4089, 0.6067, 0.921], ["Ga", 0.8848, 0.8935, 0.158], ["Ga", 0.3711, 0.6577, 0.2678], ["O", 0.6452, 0.0551, 0.3065], ["O", 0.909, 0.8327, 0.3059], ["Ga", 0.9944, 0.1136, 0.1666], ["Ta", 0.914, 0.1816, 0.5279], ["Ta", 0.1522, 0.4954, 0.1992], ["Ta", 0.36, 0.1075, 0.4681], ["O", 0.6075, 0.1676, 0.0831], ["O", 0.5552, 0.3163, 0.6285], ["O", 0.2495, 0.0095, 0.5107], ["O", 0.0746, 0.6235, 0.2672]]}, "structure_after_r2scan": {"lattice_angstrom": [[12.24, 0.23, -0.148], [0.23, 11.477, 0.27], [-0.148, 0.27, 11.629]], "sites_fractional": [["O", 0.4648, 0.5661, 0.1685], ["Ga", 0.3616, 0.3264, 0.9107], ["Ga", 0.3237, 0.5688, 0.5276], ["Ga", 0.1268, 0.2473, 0.3714], ["Ga", 0.2614, 0.1873, 0.2014], ["O", 0.7695, 0.1878, 0.603], ["O", 0.4207, 0.0108, 0.3431], ["O", 0.6208, 0.8417, 0.7018], ["Ga", 0.7389, 0.515, 0.8158], ["O", 0.0067, 0.491, 0.6584], ["O", 0.7173, 0.7113, 0.2683], ["Ta", 0.2585, 0.9053, 0.7807], ["Ga", 0.5042, 0.7045, 0.5323], ["O", 0.2833, 0.2127, 0.3612], ["O", 0.4531, 0.3769, 0.0217], ["O", 0.7106, 0.8873, 0.4834], ["O", 0.522, 0.0659, 0.519], ["O", 0.1157, 0.1367, 0.9914], ["O", 0.6942, 0.4638, 0.3549], ["Ga", 0.135, 0.0584, 0.6058], ["Ta", 0.6626, 0.2387, 0.7128], ["Ta", 0.9758, 0.8817, 0.7163], ["Ga", 0.2412, 0.1336, 0.8934], ["Ga", 0.4106, 0.335, 0.6282], ["O", 0.9017, 0.3082, 0.4191], ["O", 0.7747, 0.3887, 0.7269], ["Ta", 0.6262, 0.8052, 0.158], ["O", 0.1889, 0.535, 0.8316], ["O", 0.8975, 0.8145, 0.5659], ["Ga", 0.2615, 0.6244, 0.9372], ["O", 0.2155, 0.2986, 0.9046], ["Ga", 0.3892, 0.4181, 0.1865], ["O", 0.8804, 0.0601, 0.4238], ["O", 0.5044, 0.9256, 0.0954], ["O", 0.7373, 0.2819, 0.2383], ["O", 0.3994, 0.9311, 0.738], ["Ta", 0.7496, 0.7825, 0.646], ["O", 0.018, 0.955, 0.1124], ["Ta", 0.0651, 0.3145, 0.9855], ["O", 0.1475, 0.8901, 0.6651], ["Ga", 0.8285, 0.39, 0.3047], ["O", 0.3267, 0.4162, 0.5249], ["Ga", 0.8576, 0.9085, 0.4378], ["Ga", 0.7929, 0.6007, 0.0647], ["O", 0.4006, 0.3986, 0.7747], ["O", 0.2468, 0.7578, 0.8469], ["O", 0.7716, 0.6405, 0.7194], ["O", 0.4893, 0.8599, 0.5275], ["Ga", 0.717, 0.1311, 0.1989], ["Ga", 0.6143, 0.3877, 0.246], ["O", 0.318, 0.7956, 0.2103], ["O", 0.1188, 0.1458, 0.2444], ["O", 0.3948, 0.1602, 0.923], ["O", 0.9826, 0.0266, 0.6257], ["O", 0.0231, 0.7202, 0.7456], ["Ga", 0.0962, 0.9754, 0.9827], ["O", 0.4865, 0.3257, 0.2707], ["O", 0.0987, 0.3889, 0.3054], ["O", 0.73, 0.9027, 0.1108], ["O", 0.9781, 0.357, 0.8659], ["O", 0.648, 0.2772, 0.8695], ["O", 0.6401, 0.4404, 0.0904], ["O", 0.8805, 0.7266, 0.1145], ["O", 0.0219, 0.9283, 0.8606], ["O", 0.5963, 0.0962, 0.7322], ["O", 0.2618, 0.34, 0.1445], ["O", 0.8573, 0.5204, 0.204], ["Ga", 0.5353, 0.5586, 0.0211], ["Ga", 0.4636, 0.5448, 0.785], ["Ga", 0.924, 0.3753, 0.7176], ["O", 0.8279, 0.8734, 0.7563], ["O", 0.8663, 0.6078, 0.4152], ["O", 0.8525, 0.062, 0.18], ["O", 0.9618, 0.2534, 0.0865], ["O", 0.2918, 0.5151, 0.2829], ["O", 0.825, 0.5293, 0.9408], ["Ga", 0.5997, 0.3127, 0.0067], ["Ta", 0.5727, 0.9504, 0.4095], ["Ga", 0.7139, 0.6116, 0.4015], ["Ta", 0.108, 0.5934, 0.7033], ["O", 0.4345, 0.6146, 0.6436], ["O", 0.2427, 0.9646, 0.9385], ["O", 0.2293, 0.5977, 0.084], ["O", 0.0741, 0.4521, 0.0651], ["O", 0.9724, 0.243, 0.6615], ["O", 0.2043, 0.0808, 0.7497], ["O", 0.3455, 0.0747, 0.138], ["O", 0.6511, 0.6678, 0.5261], ["O", 0.5396, 0.8297, 0.2966], ["O", 0.5958, 0.5285, 0.8628], ["Ga", 0.4729, 0.0839, 0.0471], ["Ga", 0.5282, 0.9703, 0.6692], ["Ga", 0.3924, 0.9244, 0.2143], ["Ta", 0.9167, 0.6647, 0.2752], ["O", 0.4076, 0.6497, 0.4208], ["O", 0.6399, 0.6788, 0.0543], ["O", 0.3616, 0.1915, 0.6034], ["O", 0.196, 0.6297, 0.5801], ["O", 0.0794, 0.17, 0.4944], ["O", 0.4115, 0.6015, 0.9217], ["Ga", 0.8793, 0.8985, 0.15], ["Ga", 0.3688, 0.6542, 0.2617], ["O", 0.6475, 0.0426, 0.3042], ["O", 0.9051, 0.8344, 0.3054], ["Ga", 0.9933, 0.1138, 0.1606], ["Ta", 0.9081, 0.1803, 0.5299], ["Ta", 0.1527, 0.5015, 0.1977], ["Ta", 0.3615, 0.1067, 0.4715], ["O", 0.5995, 0.1641, 0.0844], ["O", 0.5612, 0.3287, 0.6275], ["O", 0.2546, 0.0123, 0.514], ["O", 0.0649, 0.6253, 0.2623]]}, "run_times": ["r²SCAN and HSE06 on the channel's crystal in our DFT code (8 atoms): 28 s on 16 vCPUs (AMD EPYC).", "melt, quench and vibrations of the glass with PET-MAD, 6 runs (112 atoms): 1,640 to 2,777 s each on 4 vCPUs (AMD EPYC).", "r²SCAN relaxation of the glass in our DFT code, 6 runs (112 atoms): 153 to 510 s each on 16 vCPUs (AMD EPYC, Intel Xeon).", "levels of the glass in our DFT code, once with HSE06 and twice with dielectric-dependent PBE0, 6 runs (112 atoms): 334 to 880 s each on 16 vCPUs (AMD EPYC, Intel Xeon).", "melt and quench of the insulator on the channel with PET-MAD, 10 runs (257 atoms): 969 to 1,777 s each on 16 vCPUs (AMD EPYC, Intel Xeon).", "r²SCAN relaxation of the stack in our DFT code, 10 runs (257 atoms): 211 to 493 s each on 16 vCPUs (AMD EPYC, Intel Xeon)."]}